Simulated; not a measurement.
{"formula": "ThS2Br2", "space_group": "C2/m", "property": "effective masses", "method": {"name": "r²SCAN+rVV10 without spin–orbit coupling or phonons, as the bare bands' conductivity masses, averaged over each edge's carriers at 300 K", "program": "The DFT code and BoltzTraP2 26.3.1"}, "notes": ["The layers lie in the ab plane.", "A carrier's mass is the harmonic mean over directions.", "The distance to the next band is the least at one k-point, among the states within 0.1 eV of the edge.", "Values are capped at 50 mₑ. A heavier mass is only rough, and the interpolation's noise can make it far too light.", "In reality an actinide's 5f bands are much changed by spin–orbit coupling and by correlation, which are left out, so the figures for any edge that is made of them are only a rough guide.", "Coordinates of k are in the reciprocal axes of the conventional cell.", "The remaining notes are on the crystal's structure and ground state.", "The gap in r²SCAN+rVV10 is typically 20 to 30% too narrow, by our tests."], "caution": "Some of these results are doubtful; see the notes after them.", "values": {"electron_mass_mₑ": 3.0, "electron_masses_by_direction_mₑ": {"at 3° from [101]": 1.6, "along b": 4.7, "at 2° from [10−1]": 6.0}, "electron_mass_within_layers_mₑ": 3.9, "electron_density_of_states_mass_mₑ": 4.4, "effective_density_of_conduction_states_at_300_K_per_cm3": 2.3e+20, "conduction_bottom_at": "near k = (0.56, 0, −0.61)", "distance_to_the_next_conduction_band_eV": 0.12, "hole_mass_mₑ": 4.0, "hole_masses_by_direction_mₑ": {"along [101]": 1.5, "at 2° from [10−1]": 14, "along b": "over 50"}, "hole_mass_within_layers_mₑ": 7.0, "hole_density_of_states_mass_mₑ": 8.5, "effective_density_of_valence_states_at_300_K_per_cm3": 6.2e+20, "valence_top_at": "zone-boundary point k = (0.5, 0.5, −0.5)", "distance_to_the_next_valence_band_eV": 0.37}, "structure": {"cell": {"a": 7.179, "b": 13.245, "c": 7.047, "beta": 111.23}, "sites": [["Th", "4g", 0, 0.1442, 0], ["S", "4i", 0.1327, 0, 0.3176], ["S", "4i", 0.3114, 0, 0.1406], ["Br", "8j", 0.2376, 0.1995, 0.7456]], "relaxed_in": "r²SCAN+rVV10", "starting_structure": "a calculated one, made by putting other elements into a structure from the Materials Project or the Crystallography Open Database and relaxing it with the learned potential PET-OMat"}, "ground_state": {"method": "r²SCAN+rVV10", "program": "dft", "energy_above_hull_meV_per_atom": 39, "magnetic_order": "none"}, "notes_on_the_results": {"notes": ["Holes, whose edge lies at the zone-boundary point k = (0.5, 0.5, −0.5): 1.50 mₑ along [101], 13.7 at 2° from [10−1] and 210 along b, with a harmonic mean of 4.02. Within the layers the mass runs from 3.57 mₑ along a to 210 along b, with a harmonic mean of 7.02, or 6.66 with the heavier counted as 50. Their density-of-states mass, with all bands and valleys, is 8.45 mₑ. At the edge's own wavevector, the next band lies 0.49 eV lower. Among the states within 0.1 eV of the edge, that vertical distance falls to about 0.37 eV."], "on_the_method": {"known_error": "We have no test on bands as narrow as its electrons' and holes', whose masses depend strongly on the functional, and whose real carriers often hop as small polarons."}}, "run_times": {"this_property": ["r²SCAN+rVV10 single point with band energies, 5 runs (10 atoms, 36 k-points): from 8 s (bands at 63 k-points) to 14 s (bands at 320 k-points) on 16 vCPUs (AMD EPYC), summing to 52 s.", "r²SCAN+rVV10 single point with band energies (10 atoms, 36 k-points, bands at 1 k-point): 14 s on 4 vCPUs (Intel Xeon).", "BoltzTraP2, band interpolation and Boltzmann transport (10 atoms, 4 bands, 573 irreducible k-points): 6 s on 4 vCPUs (Intel Xeon).", "Together these used 15 vCPU-minutes."]}}